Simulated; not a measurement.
{"formula": "AlF3", "space_group": "Cmcm", "property": "point defect", "of": {"defect": "Ni on Al's site", "site": ["Al", "4a", 0, 0, 0]}, "method": {"name": "r²SCAN supercell at one k-point, searched from several starting structures in PBEsol, corrected for its size, and set against HSE06's band edges", "program": "VASP 6.6.1, with our DFT code for the band edges and the permittivity, and pydefect 0.10.1 for the correction", "known_error": "Twenty-nine levels of Ti to Cu, nearly all in tetrahedral semiconductors, were 0.2 eV from measured ones on average, but both in gaps of over 3.5 eV were 0.8 too high; formation energies were 0.5 eV off for Schottky and Frenkel pairs, nearly all in halides, and a like calculation of neutral oxygen vacancies was 0.8 eV off."}, "notes": ["Only the nearest neighbours are listed, so longer bonds may be left out.", "The remaining notes are on the crystal's structure and ground state.", "A real form can lie above another if it is made at high pressure or temperature. DFT can also misrank two forms, as r²SCAN puts rutile above anatase, and hcp Co above bcc.", "The gap of a halide in r²SCAN is typically 25 to 35% too narrow, by our tests."], "caution": "Some of these results are doubtful; see the notes after them.", "structure": {"cell": {"a": 6.927, "b": 11.936, "c": 7.083}, "sites": [["Al", "4a", 0, 0, 0], ["Al", "8d", 0.25, 0.25, 0], ["F", "4c", 0, 0.0274, 0.25], ["F", "8f", 0, 0.2861, 0.0355], ["F", "8g", 0.2223, 0.7269, 0.25], ["F", "16h", 0.1841, 0.1051, 0.5313]], "relaxed_in": "r²SCAN", "starting_structure": "a measured one from the Crystallography Open Database"}, "values": {"stable_charges": null, "transition_levels": null, "formation_energy_with_fermi_level_at_valence_band_top_eV": null, "formation_energy_with_fermi_level_in_mid_gap_eV": null}, "ground_state": {"method": "r²SCAN", "program": "our DFT code", "energy_above_hull_meV_per_atom": 8, "magnetic_order": "none"}, "notes_on_the_results": {"notes": ["Charges from +1 to −3 were calculated, in a supercell of 72 atoms whose images lie 9.9 Å apart. There, at one mean-value k-point, away from Γ, VASP relaxed 24 defect structures with PBEsol, and then, with r²SCAN, the best at each charge that the defect held. A relaxation stops, often at its first step in the second functional, once it is predicted to gain under 4 meV more in the first or 8 meV in the second, and that gain is counted. One that runs out of steps may have up to 50 meV left. The size correction (after Kumagai and Oba) uses a static permittivity of 4.1 to 4.3 by axis. Of two sites it is on the one that is lowest at a charge of −1, by 0.02 eV in PBEsol. Its other charges were started only there, and on another site its levels may differ.", "The band edges are HSE06's, by our DFT code, 10.3 eV apart. Aligned by the mean electrostatic potential, HSE06's valence-band top lies 1.17 eV below r²SCAN's, and its conduction-band bottom 0.16 eV above r²SCAN's, whose gap is 8.92 eV with the supercell's settings. Unless it is said below, a deep level stays put while those edges move, so its depth changes by that edge's shift.", "The defect's levels aren't settled, since at a charge of −2 and −3 a run didn't finish or didn't settle.", "The study goes on without counting those runs of the defect, so none of the numbers below is settled. As the Fermi level rises through the gap, the defect's charge goes from +1 to 0, then −1. (+1/0) lies 1.91 eV above the valence-band top and 8.35 eV below the conduction-band bottom. (0/−1) lies 3.86 eV above the valence-band top and 6.40 eV below the conduction-band bottom.", "At a charge of −1, with two unpaired electrons and 90% of the atoms' spin on one Ni, it has 6 F at 1.96 Å, where Al had 6 F at 1.80 Å. At a charge of 0, with three unpaired electrons and 76% of the atoms' spin on one Ni, it has 6 F at 1.88 Å, where Al had 6 F at 1.80 Å. At a charge of +1, it has 6 F at 1.80 Å, where Al had 6 F at 1.80 Å.", "Formation energy, not settled: −0.38 eV with the Fermi level in mid-gap (−1.02 eV at the valence-band top and −5.51 eV at the conduction-band bottom), under the conditions of growth that favour the defect most, with chemical potentials, counted from the elements at 0 K, of −4.59 eV for Ni and −12.18 eV for Al, in equilibrium with F₂ gas at 1000 K and 1 bar and solid NiF₂ from the Materials Project. Where the energy is below zero, the defect would form until it had moved the Fermi level.", "At a charge of 0 the defect can capture an electron from the conduction-band bottom, which frees 6.40 eV. Its luminescence isn't settled, since its levels aren't, so these numbers are only for information. The atoms then move, by 1.2 amu^½ Å in mass-weighted distance, and give 1.29 eV to phonons, so the emission peaks at 5.11 eV. Of that relaxation, 0.63 eV is the correction for the cell's size, mostly for the ions' polarisation beyond it. The motion and its forces are only those within the cell. By the forces that set off that motion, the phonons' mean energy is 86 meV, and so the Huang–Rhys factor is 15. That makes the band 0.78 eV wide at half its height in the cold, and 0.81 eV at 300 K. The two states' parabolas cross 5.1 eV up, which is the classical barrier to capture without light. Any error in HSE06's gap passes into these energies.", "At a charge of +1, −2 and −3 at least one starting structure didn't settle, or rearranged the whole cell, and is left out. Where Ni has a partly filled d or f shell, its levels are less sure, since r²SCAN misplaces such a shell.", "The remaining notes are on the crystal's structure and ground state.", "The crystal lies 8 meV per atom above another structure of this formula, a measured one (COD 1000467) in space group R-3c."]}, "run_times": {"this_property": ["Our DFT code, r²SCAN single point (24 atoms, 36 k-points): 9 s on 4 vCPUs (AMD EPYC).", "Our DFT code, HSE06 single point with band energies (24 atoms, 3×3×3 k-mesh, bands at 1 k-point): 30 s on 16 vCPUs (AMD EPYC).", "Our DFT code, r²SCAN single point with band energies (24 atoms, 84 k-points, bands at 4 k-points): 16 s on 4 vCPUs (AMD EPYC).", "Our DFT code, r²SCAN DFPT Γ-point phonons, permittivity and Born charges with their ground state (24 atoms, 36 k-points, further k-points of its own for the field's response): 34 s on 16 vCPUs (AMD EPYC).", "pydefect, finite-size charge corrections, 21 runs: 2 to 5 s each on 4 vCPUs, summing to 52 s.", "Its runs, timed or not, include those on the perfect crystal, and any on an element, but not those behind its hull of competing phases."]}}